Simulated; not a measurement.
{"formula": "AgNi(SO4)2", "space_group": "C2/m", "property": "lattice thermal conductivity", "of": {"temperature_K": 300}, "method": {"name": "harmonic phonons by finite displacements in r²SCAN+U", "program": "Our DFT code for the forces and phonopy 4.13 for the interpolation, with our own scripts for the force constants and sums", "known_error": "In our tests of r²SCAN, 11 of 136 crystals with a measured structure had an imaginary mode, and in 7 crystals whose lowest mode was at 20i to 73i cm⁻¹, VASP's lay within 9 cm⁻¹ of it."}, "notes": ["Wavevectors q are in the reciprocal axes of the conventional cell.", "The remaining notes are on the crystal's structure and ground state.", "r²SCAN+U can choose the wrong magnetic order, or give one to a crystal that really has none."], "caution": "Some of these results are doubtful; see the notes after them.", "values": {"conductivity_W_per_m_K": null}, "structure": {"cell": {"a": 8.042, "b": 5.249, "c": 6.852, "beta": 93.12}, "sites": [["Ag", "2a", 0, 0, 0], ["Ni", "2c", 0, 0, 0.5], ["S", "4i", 0.3484, 0, 0.272], ["O", "4i", 0.2405, 0, 0.4352], ["O", "4i", 0.2583, 0, 0.0776], ["O", "8j", 0.0428, 0.2691, 0.7188]], "relaxed_in": "r²SCAN+U (U = 2.4 eV on Ni)", "starting_structure": "a calculated one, made by putting other elements into a structure from the Materials Project or the Crystallography Open Database and relaxing it with the learned potential PET-OMat"}, "ground_state": {"method": "r²SCAN+U", "program": "our DFT code", "energy_above_hull_meV_per_atom": 7, "magnetic_order": "antiferromagnetic"}, "notes_on_the_results": {"notes": ["No conductivity was calculated, since the Boltzmann equation needs every phonon to be real.", "With so small a gap the electrons are smeared by 0.15 eV, as a metal's are, which can put some of them across it.", "There are imaginary modes at 2 of the 6 wavevectors that were calculated. The lowest calculated mode is 75i cm⁻¹ at the zone-boundary point q = (1, 0, 0). It has 96% of its kinetic energy on O. O moves furthest. So the crystal would distort at 0 K, unless zero-point motion prevents it. Heat can make such a structure stable, which harmonic phonons can't show.", "The remaining notes are on the crystal's structure and ground state.", "The crystal lies 7 meV per atom above another structure of this formula, one from our own calculations in space group P-1.", "The crystal has moments on Ag, which has no U, and in our tests on such compounds so narrow a gap in r²SCAN+U was typically a seventh of HSE06's."]}, "run_times": {"this_property": ["Our DFT code, r²SCAN+U single point, 137 runs (spin-polarised): from 32 s (24 atoms, 240 k-points) to 6.6 min (48 atoms, 288 k-points) on 16 vCPUs (AMD EPYC), summing to 5.3 h.", "phonopy, phonon spectrum and thermal properties from given force constants (12 atoms): 2 s on 4 vCPUs (AMD EPYC).", "phonopy, phonon density of states from given force constants (12 atoms): 2 s on 4 vCPUs (AMD EPYC).", "Together these used 85 vCPU-hours."]}}